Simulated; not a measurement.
{"fragment": "NH2", "formula": "H2N", "covered_by": "N*, 6 in the cell, or 6.0 a nm²", "face": "Rh(111)", "about": "Part of a network of reactions for the thermal atomic layer deposition of Rh on itself. The slab was cut from the crystal at rev-vdW-DF2's lattice (a = 3.811 Å), and is 6.6 Å thick, with its lowest 50% of atoms held. In rev-vdW-DF2's tests of this slab with Cl, CO and an adatom, a finer k-mesh than the energies' moved an energy of adsorption by up to 0.01 eV (0.6%), a wider cell (where the site was the same) by 0.04 eV (2.1%), and more held layers by 0.06 eV (3.0%), where the percentages are of those energies' mean size. The clean slab has no moment in rev-vdW-DF2, but r²SCAN+rVV10 has a magnetic state that is 3 meV an atom lower, which isn't used.", "method": "Plane-wave PAW DFT in our DFT code. rev-vdW-DF2 made the structures and vibrations, from starts that learned potentials proposed, and r²SCAN+rVV10, optB88-vdW and RPBE are single points on those structures. optB88-vdW is close kin to rev-vdW-DF2, so their agreement shows little. RPBE has no dispersion, so it binds large fragments too weakly, to the slab and to each other. A star marks what is adsorbed. Energies are electronic, with no zero-point energy unless they say so. PET-MAD ran with D3 dispersion. The slab is Rh64, with its lowest 32 atoms held, in a cell of 1.01 nm² by 22.5 Å, with a dipole correction. Its k-mesh is 2×2 shifted for structures and 3×3 shifted for energies, which are extrapolated from a Gaussian smearing of 0.2 eV. Each energy had a search for lower electronic states. rev-vdW-DF2's also tested for a magnet, and the other methods have spin only where it found one. In a bond or a structure the slab's atoms are marked (s) and the layer's (l), and z is from the slab's highest atom under the layer alone. Atoms count as bonded within 1.22 times the sum of their covalent radii plus 0.1 Å, and hollows of different stacking aren't told apart. Wavenumbers are with the slab held still, so by the reduced mass the stretch of a bond to one of its atoms is too low, by up to about half where that atom is much the lighter. The layer is held still too, so the stretch of a heavy atom's bond to one of its light atoms can be several times too low. The layer's copies are spectators, and whatever the equation names is added to them. Every structure has that same count, which stay whole on the slab but are arranged anew, and its energy is taken against the layer alone, as its own search arranged it, which needn't be the lowest way. What is added can squeeze the spectators into the rest of a small cell, which can cost more than on a wide face at this coverage. Only a metal atom that is added, bare or in a complex, may bond to spectators, and not if one of its ligands is their like. Any other bond to one counts as another species, and so as another step. Whether such a layer would form, or last at a process's temperature, isn't tested here.", "the_layer_alone_in_rev-vdW-DF2": {"copies_by_their_bonds": {"N to 3 Rh": 6}}, "known_errors": ["Against 9 binding energies of H, O and small molecules on Ru, Rh and Ir, derived from measurements, the mean absolute error was 0.33 eV (29% of the mean size) in rev-vdW-DF2, 0.49 (43%) in r²SCAN+rVV10, 0.33 (29%) in optB88-vdW and 0.29 (25%) in RPBE. In rev-vdW-DF2, all of them were too strong. RPBE's error is mostly that of NH₃ and two alkanes, which it binds too weakly or not at all. In rev-vdW-DF2, 7 differences between them of over 0.2 eV (0.61 on average) were 25% off, and 100% had the right sign. So rev-vdW-DF2 missed our pass mark (0.2 eV and 25%, with differences under 50% off and 85% right in sign). Trends between faces are barely tested. No measured case had a halogen, a precursor or a large ligand, or was on Mo or a compound.", "That check is of clean faces. Among spectators only two values were checked, water's binding among O on Ru and CO's barrier to burning among O on Rh (with 0.44 of a layer, against the measured 0.5), and the mean absolute error was 0.18 eV (20% of the mean size) in rev-vdW-DF2, 0.33 (37%) in r²SCAN+rVV10, 0.18 (21%) in optB88-vdW and 0.27 (30%) in RPBE. These are too few for a pass.", "A lower arrangement may exist. A fragment that is no step's reactant has seldom had such a start.", "Of 161 random states and tops on covered faces, a search twice as long from another seed found one lower by over 0.1 eV for 29 (18%), by 1.12 eV at most, and only a higher one for 25. It found one for 1 of the 2 that had none.", "In 14 random cases with no spin in the narrower cells, VASP's r²SCAN+rVV10 gave the saddles' heights over their two ends within 0.008 eV of this program's on average (1.0% of their mean size), and 0.04 eV at worst."], "search": "The learned potential PET-MAD relaxed 56 starts, and then 32 changes to the lowest. Some were set aside, as it bonded to a spectator (1 start). Another learned potential relaxed the lowest again. DFT relaxed 5 of the proposed structures.", "reaction": "NH3(g) → NH2* + 0.5 H2(g)", "its_energy_eV": {"covered": {"rev-vdW-DF2": -0.32, "r²SCAN+rVV10": -0.4, "optB88-vdW": -0.32, "RPBE": 0.24, "range": "0.64 eV, 200% of their mean size (0.08 eV without RPBE)", "signs": "differ, but only by RPBE's"}, "clean": {"rev-vdW-DF2": -0.48, "r²SCAN+rVV10": -0.57, "optB88-vdW": -0.48, "RPBE": 0.08}}, "rise_from_the_clean_face_eV": {"rev-vdW-DF2": 0.17, "r²SCAN+rVV10": 0.18, "optB88-vdW": 0.16, "RPBE": 0.16, "range": "0.02 eV, 12% of their mean size (0.02 eV without RPBE)", "signs": "agree"}, "in_rev-vdW-DF2": {"bonded": "N to 2 Rh", "bonded_on_the_clean_face": "N to 2 Rh", "bonds_to_the_slab_Å": {"N1–Rh(s)": [2.04, 2.08]}, "own_bonds_Å": {"N1–H2": 1.02, "N1–H3": 1.02}, "bader_charge_e": -0.16, "bader_charges_e": {"N1": -0.95, "H2": 0.4, "H3": 0.39}, "work_function_eV": {"the_layer_alone": 6.04, "with_it": 5.54}, "wavenumbers_cm-1": "206 321 494 686 695 760 1490 3327 3425", "to_the_nearest_spectators_Å": ["H2–N(l) 2.70", "N1–N(l) 3.11", "H3–N(l) 3.23"], "structure_Å": "N1 0.00 0.00 1.46; H2 0.70 0.50 2.03; H3 -0.69 -0.44 2.08; Rh(s) -0.65 0.93 -0.23; Rh(s) 0.68 -1.25 -0.06; N(l) 2.14 2.53 0.98; N(l) 0.67 -2.98 0.89; N(l) -3.25 -2.11 1.01"}, "run_times": ["a search for a fragment's layers with the learned potential PET-MAD (84 atoms): 974 s on 16 vCPUs (AMD EPYC).", "anneals by molecular dynamics, and relaxations with a learned potential, and not DFT (70 atoms): 98 s on one shared H100.", "relaxations with a learned potential, and not DFT, 2 runs (70 to 73 atoms): 1 s each on one shared H100.", "rev-vdW-DF2 relaxation of a slab in our DFT code, 10 runs (70 to 73 atoms): 39 to 86 s each on 16 vCPUs (AMD EPYC, Intel Xeon).", "rev-vdW-DF2 single point on a slab in our DFT code, with a search for lower electronic states, 3 runs (70 to 73 atoms): 51 to 242 s each on 16 vCPUs (AMD EPYC, Intel Xeon).", "a search for a fragment's poses with the learned potential PET-MAD (67 atoms): 59 s on 16 vCPUs (AMD EPYC).", "a search for a fragment's poses among spectators with the learned potential PET-MAD (73 atoms): 219 s on 16 vCPUs (Intel Xeon).", "r²SCAN+rVV10 single point on a slab in our DFT code, with a search for lower electronic states, 2 runs (70 to 73 atoms): 325 to 458 s each on 16 vCPUs (Intel Xeon).", "optB88-vdW single point on a slab in our DFT code, with a search for lower electronic states, 2 runs (70 to 73 atoms): 51 to 64 s each on 16 vCPUs (AMD EPYC, Intel Xeon).", "RPBE single point on a slab in our DFT code, with a search for lower electronic states, 2 runs (70 to 73 atoms): 36 to 76 s each on 16 vCPUs (AMD EPYC, Intel Xeon).", "rev-vdW-DF2 force constants of an adsorbate by finite differences in our DFT code (73 atoms): 360 s on 16 vCPUs (Intel Xeon)."]}